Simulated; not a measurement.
{"formula": "Cs5Br4Cl", "space_group": "Immm", "property": "band gap", "method": {"name": "HSE06, without phonons or spin–orbit coupling, but for the values that name the coupling", "program": "dft"}, "notes": ["The change that spin–orbit coupling makes to the gap is from HSE06 made self-consistent with it."], "structure": {"cell": {"a": 5.062, "b": 7.168, "c": 25.322}, "sites": [["Cs", "2a", 0, 0, 0], ["Cs", "4i", 0, 0, 0.2016], ["Cs", "4i", 0, 0, 0.4055], ["Br", "4j", 0.5, 0, 0.1002], ["Br", "4j", 0.5, 0, 0.3033], ["Cl", "2d", 0.5, 0, 0.5]], "relaxed_in": "r²SCAN+rVV10", "starting_structure": "a calculated one from the Alexandria database"}, "values": {"band_gap_eV": 5.6, "gap_type": "direct", "valence_top_at": "Γ", "conduction_bottom_at": "Γ", "least_direct_gap_eV": 5.6, "band_gap_with_spin_orbit_eV": 5.44, "least_direct_gap_with_spin_orbit_eV": 5.44}, "ground_state": {"method": "r²SCAN+rVV10", "program": "dft", "energy_above_hull_meV_per_atom": 44, "band_gap_eV": 4.9, "magnetic_order": "none"}, "notes_on_the_results": {"on_the_method": {"known_error": "In our tests on ten ionic halides to which it gave 4 to 6 eV, HSE06 was 1.1 to 2.6 eV narrower than the measured band gap."}}, "run_times": {"this_property": ["HSE06 single point with band energies (10 atoms, 15 k-points, bands at 7 k-points): 25 s on 16 vCPUs (Intel Xeon).", "r²SCAN+SOC single point with band energies (10 atoms, 15 k-points, with a search for the band edges over many further k-points): 12 s on 16 vCPUs (Intel Xeon).", "HSE06+SOC single point (10 atoms, 15 k-points): 59 s on 16 vCPUs (Intel Xeon).", "r²SCAN single point, 2 runs (10 atoms): 17 s (25 k-points) and 26 s (96 k-points) on 4 vCPUs (Intel Xeon).", "r²SCAN single point with band energies, 2 runs (10 atoms, 25 k-points): 25 s (bands at 15 k-points) and 30 s (bands at 37 k-points) on 4 vCPUs (Intel Xeon).", "Together these used 32 vCPU-minutes."]}}